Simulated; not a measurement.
{"formula": "C8H13NO7", "space_group": "P-1", "property": "band gap", "method": {"name": "HSE06, without phonons or spin–orbit coupling, but for the values that name the coupling", "program": "dft", "known_error": "In our tests on crystals of molecules or rare-gas atoms, HSE06's gap was 2 to 4.6 eV narrower than our G₀W₀'s and 3.8 narrower than one measured band gap, though 0.3 above one edge of absorption."}, "notes": ["HSE06's band edges were sought on its k-mesh, at points where the ground state's bands lie at or near their edges, and where its own levels pointed to a narrower gap. So a place that symmetry doesn't fix is usually taken from those bands, and is only rough.", "Coordinates of k are in the reciprocal axes of the conventional cell."], "values": {"band_gap_eV": 4.34, "gap_type": "indirect", "valence_top_at": "zone-boundary point k = (0.5, −0.5, 0)", "conduction_bottom_at": "zone-boundary point k = (0, 0.5, 0)", "least_direct_gap_eV": 4.45, "least_direct_gap_at": "near k = (0.36, 0.41, −0.08)", "band_gap_with_spin_orbit_eV": 4.34}, "structure": {"cell": {"a": 5.772, "b": 8.188, "c": 10.567, "alpha": 97.11, "beta": 105.73, "gamma": 90.84}, "sites": [["C", "2i", 0.0087, 0.2245, 0.0651], ["C", "2i", 0.1014, 0.8115, 0.5519], ["C", "2i", 0.2506, 0.3186, 0.1029], ["C", "2i", 0.2966, 0.4308, 0.2346], ["C", "2i", 0.3608, 0.1172, 0.7739], ["C", "2i", 0.3564, 0.877, 0.5929], ["C", "2i", 0.4367, 0.5179, 0.7049], ["C", "2i", 0.4623, 0.0034, 0.6847], ["H", "2i", 0.0011, 0.8529, 0.8594], ["H", "2i", 0.0144, 0.854, 0.0289], ["H", "2i", -0.0056, 0.5607, 0.1447], ["H", "2i", 0.0455, -0.0028, 0.6955], ["H", "2i", 0.1396, 0.6931, 0.9448], ["H", "2i", 0.1248, 0.6315, 0.3055], ["H", "2i", 0.2351, 0.3671, 0.3057], ["H", "2i", 0.2556, 0.6693, 0.1864], ["H", "2i", 0.2191, 0.3644, 0.5736], ["H", "2i", 0.3696, 0.3645, 0.953], ["H", "2i", 0.3472, 0.9699, 0.3016], ["H", "2i", 0.3966, 0.2331, 0.1148], ["H", "2i", 0.4685, 0.8108, 0.5384], ["O", "2i", 0.0473, 0.6926, 0.4602], ["O", "2i", 0.0525, 0.1257, 0.3927], ["O", "2i", 0.1355, 0.1027, 0.77], ["O", "2i", 0.2679, 0.4198, 0.0043], ["O", "2i", 0.2776, 0.5842, 0.7441], ["O", "2i", 0.4006, 0.3974, 0.6057], ["O", "2i", 0.4979, 0.2262, 0.8516], ["N", "2i", 0.1573, 0.5829, 0.2172]], "relaxed_in": "r²SCAN+rVV10", "starting_structure": "a measured one from the Crystallography Open Database"}, "ground_state": {"method": "r²SCAN+rVV10", "program": "dft", "energy_above_hull_meV_per_atom": 161, "band_gap_eV": 3.03, "magnetic_order": "none"}, "notes_on_the_results": {"notes": ["Spin–orbit coupling doesn't change the gap in r²SCAN on this structure, and so is taken not to change HSE06's."]}, "run_times": {"this_property": ["HSE06 single point with band energies (58 atoms, 16 k-points, bands at 6 k-points): 24 s on 16 vCPUs (AMD EPYC).", "r²SCAN single point, 2 runs (58 atoms): 7 s (24 k-points) and 20 s (84 k-points) on 16 vCPUs (AMD EPYC).", "r²SCAN single point with band energies, 3 runs (58 atoms, 24 k-points): from 15 s (bands at 30 k-points) to 30 s (bands at 61 k-points) on 16 vCPUs, summing to 69 s.", "r²SCAN+SOC single point with band energies (58 atoms, 24 k-points, with a search for the band edges over many further k-points): 39 s on 16 vCPUs (Intel Xeon).", "Together these used 42 vCPU-minutes.", "Of these, the runs added for a study of the band edges with spin–orbit coupling (methods run: r²SCAN, r²SCAN+SOC) used 36 vCPU-minutes.", "A calculation may also rest on runs that weren't added for it."]}}